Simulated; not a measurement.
{"formula": "Cs2Pd2USe4", "space_group": "C2/m", "property": "Bader charges", "method": {"name": "r²SCAN+rVV10, with Bader's analysis of the density", "program": "our DFT code", "known_error": "In our tests on over 100 crystals, our DFT code's and VASP's mean charges of an element differed by 0.01 e in the median, and by about 0.3 e at most, in perchlorates, where our DFT code's match a calculation with all the electrons."}, "notes": ["Sites are numbered by element in the order of the structure's list, and are given only where an element's atoms differ by 0.05 e or more.", "A Bader charge is not an oxidation state: in a salt it's usually smaller, and in an alloy it also counts how the atoms share the space.", "Our own script averages the atoms' charges, and gives any maximum of the density on a bond between two like atoms of a non-metal or metalloid to those atoms.", "Electrons between the atoms, as in an electride, count as an atom's unless the density has a maximum there.", "The values leave out spin–orbit coupling.", "The remaining notes are on the crystal's structure and ground state.", "A partly filled 5f shell has several states in r²SCAN, and a calculation can end in one that is up to 0.1 eV per atom above the lowest, with another gap and another ranking of the magnetic orders. In our tests, r²SCAN's volumes for metals with moments on uranium ran from 4% too small to 7% too large.", "DFT can miss strong correlation in the 5f bands of uranium, so the real states at the Fermi level may be quite different.", "r²SCAN+rVV10 can give a metal moments that are too large, or that the real one lacks, and can choose the wrong order."], "caution": "The crystal's structure or ground state is in some doubt; see the notes after the results.", "structure": {"cell": {"a": 15.206, "b": 4.176, "c": 8.354, "beta": 108}, "sites": [["Cs", "4i", 0.137, 0, 0.568], ["Pd", "4i", 0.3122, 0, -0.0006], ["U", "2a", 0, 0, 0], ["Se", "4i", 0.1903, 0, 0.1665], ["Se", "4i", 0.4836, 0, 0.22]], "relaxed_in": "r²SCAN+rVV10", "starting_structure": "a calculated one from the Alexandria database"}, "values": {"mean_charges_e": {"Cs": 0.76, "Pd": 0.0, "U": 1.93, "Se": -0.86}, "charges_of_unlike_sites_e": {"Se1": -0.69, "Se2": -1.04}, "mean_basin_volumes_Å3": {"Cs": 35.9, "Pd": 19.6, "U": 20.2, "Se": 30.2}}, "ground_state": {"method": "r²SCAN+rVV10", "program": "our DFT code", "energy_above_hull_meV_per_atom": 26, "magnetic_order": "ferromagnetic", "kind_of_order_is_decided_in_this_method": false}, "notes_on_the_results": {"notes": ["The remaining notes are on the crystal's structure and ground state.", "The ground state's moments on uranium are the spins alone, without the orbital moments that spin–orbit coupling brings. The real moments on uranium, and their order, may be quite different, and in many such metals they vanish.", "The magnetic order is undecided, since an order that lay near or below parallel spins in rougher runs has no final run on this structure."]}, "run_times": {"this_property": ["Our DFT code, r²SCAN+rVV10 single point with Bader charges (36 atoms, 144 k-points, spin-polarised): 14 min on 32 vCPUs (Intel Xeon)."]}}